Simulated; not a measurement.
{"formula": "CuGa5S8", "space_group": "C2", "property": "band gap under pressure", "method": {"name": "r²SCAN, from cells of slightly less and more volume with the shape and atoms relaxed, at 0 K", "program": "dft", "known_error": "In our tests of r²SCAN on nine mostly stiff crystals without moments, the gap's dE/d ln V was on average 1.0 eV from the measured one and its dE/dP 7 meV per GPa, though a soft crystal's error per GPa can be many times that."}, "notes": ["The remaining notes are on the crystal's structure and ground state.", "r²SCAN puts Cu's and Ag's filled d levels too high, so such a compound's gap is typically 0.6 to 1.1 eV too narrow, and can close."], "values": {"gap_slope_with_pressure_meV_per_GPa": 63.9, "gap_slope_with_log_volume_eV": -3.31, "least_direct_gap_slope_with_log_volume_eV": -3.31, "hydrostatic_bulk_modulus_GPa": 51.9}, "structure": {"cell": {"a": 7.456, "b": 10.42, "c": 7.452, "beta": 90.22}, "sites": [["Cu", "2a", 0, 0, 0], ["Ga", "2a", 0, 0.5124, 0], ["Ga", "2b", 0, 0.5002, 0.5], ["Ga", "2b", 0, 0.9876, 0.5], ["Ga", "4c", 0.2368, 0.7505, 0.2433], ["S", "4c", 0.0011, 0.3717, 0.2482], ["S", "4c", 0.012, 0.8708, 0.7521], ["S", "4c", 0.2472, 0.1271, 0.4948], ["S", "4c", 0.2471, 0.1297, 0.006]], "relaxed_in": "r²SCAN", "starting_structure": "a guess, made by putting other elements into another crystal's structure, and relaxing or resizing it with learned potentials"}, "ground_state": {"method": "r²SCAN", "program": "dft", "energy_above_hull_meV_per_atom": 0, "band_gap_eV": 1.23, "magnetic_order": "none"}, "notes_on_the_results": {"notes": ["With 2% less and more volume (steps of 0.02 in ln V), and the shape and atoms relaxed, the pressure changes by +1.08 and −0.99 GPa, which is a bulk modulus of 51.9 GPa. Each 1% of volume changes a by 0.35%, b by 0.29% and c by 0.35%, and the angles too.", "The r²SCAN gap changes by +66 meV when squeezed and by −66 meV when stretched, so dE/d ln V is −3.31 eV and dE/dP is 63.9 meV per GPa.", "The gap stays direct, so the least direct gap has nearly the same slope."]}, "run_times": {"this_property": ["r²SCAN relaxation in a fixed cell, 9 runs (14 atoms, 128 k-points): from 12 s (1 step) to 28 s (4 steps) on 16 vCPUs (AMD EPYC), summing to 2.9 min.", "r²SCAN single point with band energies, 3 runs (14 atoms, 36 k-points, bands at 43 k-points): 26 to 27 s each on 4 vCPUs (AMD EPYC), summing to 79 s.", "Together these used 52 vCPU-minutes."]}}